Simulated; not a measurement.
{"material": "amorphous SiO₂/largely crystalline HfO₂ with an oxide layer of 50% La and 50% Pm", "family": "dipole layers between amorphous silica and largely crystalline hafnia", "design": {"dopant": "La", "codopant": "Pm", "share": 50}, "added_cations_1e14_per_cm2": {"La": 3.63, "Pm": 3.63}, "method": "Learned potentials made this structure. NEP89 quenched the two films, and PET-MAD relaxed them, and then, with every mass set to 25 u, melted the middle of the stack at 5000 K, held it at 3200 K for 4.5 ps, cooled it to 1400 K in 9 ps and then to 100 K, and relaxed it. r²SCAN in our DFT code at 500 eV (PAW, Γ point, dipole correction) then relaxed it for up to 12 steps, towards 0.12 eV/Å. Atoms tagged 0 stayed where the potentials put them, and those tagged 2 moved as one body. The undoped stacks' and crystalline oxides' values were calculated beforehand in our DFT code, with the same PAW files. A threshold shift is the vacuum step of a blank, which is the same stack with a layer of HfO₂, less this stack's. The learned potential is poor for open 4f shells, so it melted La in place of Pm, and only the DFT relaxation tells the two apart. There Pm is trivalent, with its 4f electrons held in the core, so their levels are left out of the gap.", "check_against_measurements": "This method missed its check: for six elements, differences between mean shifts were 0.32 V off, where 0.25 was allowed and predicting no change gives 0.44. That supports a large change's direction, and not its size. The other quantities are unchecked. No measured shift was compared for Pm.", "limits": "There is no silicon channel, gate metal or fixed charge, and the layer was put at the interface by hand. The potentials have no explicit long-range electrostatics. PET-MAD's energies favour large dipoles more than r²SCAN's do, so it probably exaggerates differences between layers. The slab's free faces can set its gap. The melt's height is fixed by an assumed volume for each oxide, which the added thickness mostly repeats.", "note": "This is one small glass. Its step scatters from glass to glass by 0.6 to 1.2 V, depending on the layer, so only the mean of many is a prediction. A state's shares are as our DFT code divides it among the atoms, and another division would give other shares.", "caution": "Some of these results are doubtful; see the notes after them.", "zero_of_the_shifts": "The blank only adds HfO₂ to HfO₂, which should shift nothing, yet its vacuum step lies 0.26 ± 0.05 V from that of the stack with no layer, for an unknown cause. So the zero of these shifts is unsure by about that much, and those from the blank were mostly more negative than the measured ones.", "threshold_shift_of_all_cells_V": {"mean": -0.675, "standard_error": 0.064, "cells": 128, "mean_from_the_stack_with_no_layer": -0.411}, "r2SCAN": {"vacuum_step_hafnia_less_silica_eV": -1.006, "slab_gap_eV": 4.175, "highest_filled_state_shares": {"O": 0.95, "Si": 0.01, "Hf": 0.04, "Pm": 0.01, "La": 0.0}, "lowest_empty_state_shares": {"O": 0.45, "Si": 0.0, "Hf": 0.54, "Pm": 0.0, "La": 0.01}, "threshold_shift_V": 0.258, "largest_force_left_eV_per_angstrom": 0.828, "dopants": {"La": {"effective_coordination_number": 5.4, "oxygen_bond_angstrom": 2.443, "share_of_its_oxygens_on_Si": 0.32, "share_of_its_oxygens_on_Hf": 0.73}, "Pm": {"effective_coordination_number": 5.3, "oxygen_bond_angstrom": 2.363, "share_of_its_oxygens_on_Si": 0.52, "share_of_its_oxygens_on_Hf": 0.62}}, "Si_O_Si_bridges": 40, "oxygens_on_one_Si": 16, "O_O_bonds": 0}, "structure_from_the_learned_potentials": {"cell_angstrom": [10.5, 10.5, 29.0], "elements": "O Si Si O Si Si O O O O O O O O Si Si O Si O O Si O Si O O O O O O O O O Si Si Si Si O Si O O O O O O O O O Si Si Si O O Si O Si Si Si O O Si O Si O O O O O O O O Si O O O O Hf O Hf Hf O O Hf O O Hf O O O O O O O O O Hf O O O O Hf Hf O Hf Hf Hf O O Hf O Hf O O Hf Hf Hf O Hf O Hf Hf O Hf O O O O O O O O O O O O Hf O O Hf O O Hf Hf O O O Pm La O O O O O Pm O Pm La O La O Pm O O O La", "tags": "00111101010010011110101010000111100000111001111110000100010111100000100121211221211121122222111212121221122221222221121211111112212111122221121211111111111111111111", "positions_angstrom": [[3.792, 8.636, 7.524], [7.759, 6.128, 5.791], [9.884, 1.156, 9.365], [9.592, 7.908, 12.794], [0.29, 8.631, 8.866], [3.048, 8.901, 10.309], [2.529, 9.743, 5.595], [4.2, 4.944, 9.708], [0.84, 8.974, 7.398], [3.102, 8.643, 11.877], [9.82, 1.981, 7.926], [0.315, 0.647, 5.906], [1.631, 8.296, 9.758], [5.934, 2.507, 5.5], [5.158, 8.145, 8.265], [8.206, 2.417, 13.256], [9.663, 1.792, 12.813], [3.182, 1.187, 8.934], [8.849, 5.09, 9.711], [5.305, 6.587, 7.883], [9.226, 5.084, 17.67], [7.894, 6.068, 7.402], [4.432, 3.441, 10.33], [7.062, 10.428, 5.455], [6.266, 0.348, 10.102], [6.581, 5.103, 5.343], [7.075, 1.338, 7.653], [5.059, 8.904, 5.217], [7.426, 7.683, 5.382], [4.599, 8.307, 9.818], [9.177, 9.87, 14.432], [8.512, 1.378, 10.21], [7.482, 0.575, 11.173], [0.003, 4.905, 5.93], [1.467, 10.311, 6.68], [2.9, 5.617, 5.724], [6.392, 8.9, 7.522], [5.436, 4.038, 5.808], [1.033, 6.011, 12.742], [5.882, 2.876, 9.768], [0.517, 1.641, 10.434], [0.161, 3.307, 5.776], [8.515, 2.015, 5.604], [7.097, 1.472, 12.481], [3.904, 8.464, 14.546], [0.827, 3.636, 12.05], [3.144, 2.553, 9.821], [1.206, 4.548, 13.359], [6.064, 1.497, 8.918], [7.073, 1.446, 6.034], [10.377, 5.223, 7.529], [4.625, 1.343, 8.232], [3.629, 8.592, 5.888], [9.756, 7.39, 8.89], [6.535, 8.962, 5.884], [9.963, 1.967, 6.306], [4.356, 5.309, 8.148], [4.559, 3.477, 11.924], [9.2, 5.596, 5.209], [0.615, 2.021, 12.024], [3.116, 10.468, 9.973], [8.491, 8.984, 13.263], [10.054, 10.033, 9.278], [1.372, 5.433, 5.256], [4.016, 4.548, 5.137], [2.956, 5.472, 7.349], [5.168, 4.098, 7.423], [2.117, 0.875, 7.753], [9.062, 3.428, 17.709], [3.246, 7.139, 5.316], [9.157, 5.873, 8.382], [7.907, 9.65, 11.828], [4.25, 7.619, 23.863], [6.8, 6.236, 11.87], [0.752, 10.434, 23.818], [6.289, 0.278, 19.741], [1.062, 6.744, 19.873], [0.752, 3.814, 22.328], [4.252, 9.065, 22.341], [5.968, 3.81, 17.353], [6.004, 5.229, 21.847], [2.333, 5.116, 19.627], [4.685, 7.931, 17.034], [1.542, 9.73, 15.399], [4.251, 3.813, 22.33], [2.513, 9.644, 18.15], [9.124, 10.467, 17.144], [6.004, 10.478, 21.857], [0.751, 5.179, 23.803], [7.749, 10.433, 23.818], [7.754, 5.18, 23.803], [2.502, 5.227, 21.847], [6.184, 6.037, 19.011], [4.457, 6.129, 13.194], [2.377, 8.479, 19.711], [7.749, 2.375, 23.859], [2.595, 4.146, 14.147], [7.749, 7.62, 23.862], [7.907, 3.922, 12.771], [6.0, 6.475, 23.433], [5.887, 4.763, 12.905], [4.249, 2.373, 23.861], [0.752, 9.067, 22.344], [9.594, 7.229, 19.968], [9.5, 10.168, 19.116], [2.502, 2.699, 22.046], [9.502, 7.952, 22.052], [7.751, 9.066, 22.342], [9.5, 10.479, 21.862], [5.932, 4.092, 19.322], [6.0, 7.952, 22.05], [2.501, 10.48, 21.859], [9.501, 6.474, 23.433], [9.5, 1.232, 23.442], [2.501, 6.475, 23.433], [5.177, 1.737, 19.165], [3.321, 9.434, 16.227], [0.751, 2.375, 23.858], [9.491, 2.813, 19.593], [6.001, 1.228, 23.44], [1.768, 2.439, 16.188], [7.105, 3.971, 15.77], [9.455, 8.173, 18.243], [6.543, 5.556, 14.718], [0.752, 3.824, 20.135], [8.11, 1.101, 19.605], [3.969, 0.764, 16.234], [9.5, 2.7, 22.048], [4.255, 10.431, 23.815], [0.501, 9.12, 20.223], [4.252, 5.179, 23.804], [3.469, 6.847, 19.226], [0.262, 5.399, 17.382], [4.37, 9.118, 20.186], [5.326, 7.754, 18.883], [9.502, 5.227, 21.846], [5.999, 2.7, 22.047], [7.75, 3.814, 22.329], [2.502, 7.953, 22.051], [2.738, 4.302, 17.816], [1.492, 4.551, 16.122], [2.501, 1.23, 23.441], [8.056, 8.913, 20.275], [0.751, 7.62, 23.862], [1.693, 1.295, 12.956], [8.044, 8.616, 16.414], [10.386, 1.058, 15.48], [0.212, 1.307, 19.054], [7.168, 8.436, 14.045], [5.544, 3.314, 14.524], [8.194, 2.389, 14.883], [8.944, 5.566, 19.183], [1.571, 8.054, 13.665], [6.435, 9.422, 18.278], [9.118, 5.779, 11.807], [5.383, 8.04, 12.481], [4.074, 4.06, 20.157], [4.377, 6.192, 15.514], [7.646, 3.573, 20.225], [3.616, 2.064, 14.21], [8.213, 5.631, 16.562], [0.128, 4.275, 14.57], [2.122, 6.385, 15.529], [2.921, 1.821, 18.174]]}, "structure_after_r2SCAN": {"cell_angstrom": [10.5, 10.5, 29.0], "elements": "O Si Si O Si Si O O O O O O O O Si Si O Si O O Si O Si O O O O O O O O O Si Si Si Si O Si O O O O O O O O O Si Si Si O O Si O Si Si Si O O Si O Si O O O O O O O O Si O O O O Hf O Hf Hf O O Hf O O Hf O O O O O O O O O Hf O O O O Hf Hf O Hf Hf Hf O O Hf O Hf O O Hf Hf Hf O Hf O Hf Hf O Hf O O O O O O O O O O O O Hf O O Hf O O Hf Hf O O O Pm La O O O O O Pm O Pm La O La O Pm O O O La", "tags": "00111101010010011110101010000111100000111001111110000100010111100000100121211221211121122222111212121221122221222221121211111112212111122221121211111111111111111111", "positions_angstrom": [[3.792, 8.636, 7.524], [7.759, 6.128, 5.791], [9.914, 1.16, 9.344], [9.65, 8.054, 12.832], [0.284, 8.625, 8.858], [3.036, 8.911, 10.255], [2.529, 9.743, 5.595], [4.212, 4.967, 9.706], [0.84, 8.974, 7.398], [3.126, 8.693, 11.816], [9.82, 1.981, 7.926], [0.315, 0.647, 5.906], [1.645, 8.286, 9.709], [5.934, 2.507, 5.5], [5.158, 8.145, 8.265], [8.27, 2.606, 13.048], [9.75, 1.995, 12.656], [3.179, 1.204, 8.928], [8.881, 5.128, 9.735], [5.305, 6.587, 7.883], [9.093, 6.047, 17.201], [7.894, 6.068, 7.402], [4.457, 3.468, 10.308], [7.062, 10.428, 5.455], [6.271, 0.366, 10.104], [6.581, 5.103, 5.343], [7.075, 1.338, 7.653], [5.059, 8.904, 5.217], [7.426, 7.683, 5.382], [4.598, 8.34, 9.796], [9.074, 10.12, 14.374], [8.538, 1.384, 10.166], [7.512, 0.614, 11.143], [0.003, 4.905, 5.93], [1.467, 10.311, 6.68], [2.9, 5.617, 5.724], [6.392, 8.9, 7.522], [5.436, 4.038, 5.808], [1.158, 6.35, 12.28], [5.898, 2.897, 9.745], [0.573, 1.722, 10.329], [0.161, 3.307, 5.776], [8.515, 2.015, 5.604], [7.162, 1.57, 12.411], [4.038, 8.905, 14.296], [0.82, 3.897, 11.746], [3.175, 2.571, 9.822], [1.252, 4.925, 12.936], [6.065, 1.509, 8.911], [7.073, 1.446, 6.034], [10.377, 5.223, 7.529], [4.625, 1.343, 8.232], [3.629, 8.592, 5.888], [9.734, 7.413, 8.86], [6.535, 8.962, 5.884], [9.963, 1.967, 6.306], [4.356, 5.309, 8.148], [4.622, 3.584, 11.896], [9.2, 5.596, 5.209], [0.678, 2.279, 11.853], [3.107, 10.488, 9.96], [8.497, 9.068, 13.285], [10.09, 10.04, 9.3], [1.372, 5.433, 5.256], [4.016, 4.548, 5.137], [2.956, 5.472, 7.349], [5.168, 4.098, 7.423], [2.117, 0.875, 7.753], [8.741, 4.385, 17.146], [3.246, 7.139, 5.316], [9.157, 5.873, 8.382], [7.889, 9.692, 11.82], [4.13, 8.66, 23.553], [6.88, 6.481, 11.681], [0.633, 11.474, 23.508], [6.234, 1.2, 19.387], [1.068, 7.587, 19.427], [0.632, 4.854, 22.018], [4.133, 10.106, 22.031], [5.863, 4.71, 16.995], [5.884, 6.269, 21.536], [2.31, 5.918, 19.275], [4.751, 8.601, 16.813], [1.576, 9.964, 15.054], [4.131, 4.853, 22.02], [2.442, 10.378, 17.768], [9.272, 11.059, 16.972], [5.884, 11.519, 21.546], [0.631, 6.22, 23.493], [7.63, 11.474, 23.507], [7.634, 6.221, 23.493], [2.382, 6.268, 21.537], [6.114, 6.854, 18.736], [4.673, 6.359, 13.233], [2.316, 9.325, 19.398], [7.629, 3.416, 23.549], [2.55, 4.52, 13.816], [7.629, 8.661, 23.551], [7.964, 4.038, 12.423], [5.881, 7.516, 23.123], [6.03, 5.008, 12.724], [4.13, 3.414, 23.551], [0.632, 10.108, 22.033], [9.667, 7.842, 19.788], [9.395, 11.116, 18.931], [2.382, 3.739, 21.736], [9.382, 8.993, 21.741], [7.632, 10.107, 22.032], [9.38, 11.52, 21.551], [5.812, 4.861, 18.98], [5.881, 8.993, 21.74], [2.381, 11.52, 21.548], [9.381, 7.514, 23.123], [9.38, 2.272, 23.132], [2.381, 7.516, 23.123], [5.056, 2.731, 18.826], [3.378, 9.936, 15.878], [0.632, 3.416, 23.548], [9.359, 3.873, 19.175], [5.881, 2.268, 23.13], [1.688, 2.995, 15.908], [7.165, 4.199, 15.562], [9.096, 8.856, 18.288], [7.032, 5.686, 14.379], [0.68, 4.778, 19.871], [7.983, 2.146, 19.087], [3.916, 1.301, 15.839], [9.381, 3.741, 21.737], [4.136, 11.472, 23.505], [0.439, 9.998, 19.931], [4.133, 6.22, 23.493], [3.444, 7.694, 18.952], [0.105, 6.17, 16.681], [4.238, 10.047, 19.884], [5.302, 8.591, 18.703], [9.382, 6.268, 21.535], [5.88, 3.74, 21.737], [7.63, 4.855, 22.018], [2.382, 8.994, 21.741], [2.579, 4.956, 17.537], [1.455, 5.081, 15.726], [2.382, 2.271, 23.131], [7.695, 10.236, 20.015], [0.632, 8.66, 23.552], [1.791, 1.655, 12.808], [7.887, 9.272, 16.342], [10.544, 1.282, 15.159], [0.073, 2.288, 18.799], [7.142, 8.564, 14.048], [5.63, 3.607, 14.424], [8.266, 2.642, 14.666], [9.185, 6.154, 18.817], [1.747, 8.188, 13.519], [6.288, 10.309, 17.936], [9.155, 5.982, 11.785], [5.482, 8.313, 12.342], [4.019, 5.019, 19.894], [4.785, 6.668, 15.512], [7.544, 4.552, 19.924], [3.618, 2.563, 13.936], [7.986, 6.909, 16.464], [0.107, 4.88, 14.101], [2.462, 6.752, 15.287], [2.807, 2.432, 17.828]]}, "notes_on_the_results": {"known_limit": "Where our DFT code holds a lanthanide's 4f shell in the core, it uses pslibrary's PAW files with an added f projector. That projector was set by agreement with VASP, so a repeat in VASP isn't wholly independent. "}, "run_times": ["melt and quench of 2 cells with the learned potential PET-MAD, 64 runs (164 atoms): 2,078 to 4,706 s each on 4 vCPUs (AMD EPYC, Intel Xeon).", "r²SCAN relaxation in our DFT code, 128 runs (164 atoms): 149 to 1,070 s each on 16 vCPUs (AMD EPYC, Intel Xeon).", "HSE06 single point in our DFT code, 4 runs (164 atoms): 526 to 915 s each on 16 vCPUs (AMD EPYC, Intel Xeon)."]}